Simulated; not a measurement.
{"formula": "UO2Cl2·H2O", "space_group": "P2_1/m", "property": "effective masses", "method": {"name": "r²SCAN+rVV10 without spin–orbit coupling or phonons, as the bare bands' conductivity masses, averaged over each edge's carriers at 300 K", "program": "The DFT code and BoltzTraP2 26.3.1"}, "notes": ["A carrier's mass is the harmonic mean over directions.", "The distance to the next band is the least at one k-point, among the states within 0.1 eV of the edge.", "Values are capped at 50 mₑ. A heavier mass is only rough, and the interpolation's noise can make it far too light.", "In reality an actinide's 5f bands are much changed by spin–orbit coupling and by correlation, which are left out, so the figures for any edge that is made of them are only a rough guide.", "Coordinates of k are in the reciprocal axes of the conventional cell.", "The remaining notes are on the crystal's structure and ground state.", "Where empty 5f levels set the gap, that in r²SCAN+rVV10 can be far narrower than a hybrid functional's, and we haven't tested it against measurement.", "With spin–orbit coupling a gap in r²SCAN+rVV10 is usually too narrow, so it needn't be nearer the real one than the gap without."], "caution": "Some of these results are doubtful; see the notes after them.", "structure": {"cell": {"a": 5.359, "b": 8.633, "c": 5.882, "beta": 99.22}, "sites": [["U", "2e", 0.0642, 0.25, 0.0969], ["O", "2e", 0.3237, 0.25, 0.9499], ["O", "2e", 0.338, 0.25, 0.4729], ["O", "2e", 0.8043, 0.25, 0.243], ["H", "4f", 0.4259, 0.1609, 0.5469], ["Cl", "4f", 0.1868, 0.5522, 0.2435]], "relaxed_in": "r²SCAN+rVV10", "starting_structure": "a calculated one from the Materials Project"}, "values": {"electron_mass_mₑ": 7.2, "electron_masses_by_direction_mₑ": {"along b": 2.7, "along [101]": 20, "at 6° from [10−1]": "over 50"}, "electron_density_of_states_mass_mₑ": 17, "effective_density_of_conduction_states_at_300_K_per_cm3": 1.7e+21, "conduction_bottom_at": "Γ", "distance_to_the_next_conduction_band_eV": 0.0, "hole_mass_mₑ": 7.0, "hole_masses_by_direction_mₑ": {"at 2° from a": 4.2, "along b": 6.0, "at 2° from the normal to the ab plane": 43}, "hole_density_of_states_mass_mₑ": 7.6, "effective_density_of_valence_states_at_300_K_per_cm3": 5.3e+20, "valence_top_at": "zone-boundary point k = (0.5, 0, 0)", "distance_to_the_next_valence_band_eV": 0.0}, "ground_state": {"method": "r²SCAN+rVV10", "program": "dft", "energy_above_hull_meV_per_atom": 6, "magnetic_order": "none"}, "notes_on_the_results": {"notes": ["Electrons, whose edge lies at Γ: 2.74 mₑ along b, 20.0 along [101] and 1800 at 6° from [10−1], with a harmonic mean of 7.23. Their density-of-states mass, with all bands and valleys, is 16.9 mₑ. At the edge's own wavevector, the next band lies 0.02 eV higher. Among the states within 0.1 eV of the edge, that vertical distance falls to zero.", "With spin–orbit coupling the conduction bottom is at the zone-boundary point k = (0.5, 0, −0.5), so the electrons' masses may differ from these."], "on_the_method": {"known_error": "We have no test on bands as narrow as its electrons' and holes', whose masses depend strongly on the functional, and whose real carriers often hop as small polarons."}}, "run_times": {"this_property": ["r²SCAN+rVV10 single point with band energies, 5 runs (16 atoms, 40 k-points): from 7 s (bands at 70 k-points) to 22 s (bands at 320 k-points) on 16 vCPUs (Intel Xeon), summing to 79 s.", "r²SCAN+rVV10 single point with band energies (16 atoms, 40 k-points, bands at 1 k-point): 10 s on 4 vCPUs (Intel Xeon).", "BoltzTraP2, band interpolation and Boltzmann transport (16 atoms, 14 bands, 471 irreducible k-points): 6 s on 4 vCPUs (AMD EPYC).", "Together these used 22 vCPU-minutes."]}}